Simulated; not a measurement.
{"formula": "Ba3Er2Cu2PtO10", "space_group": "C2/m", "property": "altermagnetism and spin splitting", "method": {"name": "r²SCAN+U (U = 3 eV on Cu)", "program": "our DFT code", "known_error": "Its classing of a given order agreed with a second analysis for all 137 antiferromagnets in our tests, so it is as sure as the calculated order and structure."}, "notes": ["The class leaves out the moments of the 4f electrons that are held in the core, and so holds only while those have no order of their own.", "The values leave out spin–orbit coupling.", "The remaining notes are on the crystal's structure and ground state.", "Er is calculated as trivalent, with its 4f electrons held in the core, so their moment and levels are left out. Its PAW file is pslibrary's, regenerated with an added f projector that was set by agreement with VASP.", "The ground state's band edges weren't searched for again with spin–orbit coupling, so its gap with that may be too wide. VASP's runs for spin–orbit coupling didn't start from the ground state's filling of the orbitals, and with a U they may have ended in others.", "In our tests on ten oxides and oxychlorides of divalent Cu, the gap in r²SCAN with a U missed measured ones by 0.4 eV on average, and was from 1.0 too narrow to 0.4 too wide.", "With spin–orbit coupling a gap in r²SCAN+U is usually too narrow, so it needn't be nearer the real one than the gap without.", "The ground state's values with spin–orbit coupling are our DFT code's without it, plus the changes that VASP finds in r²SCAN+U, since our DFT code can't add it with our PAW files that hold 4f electrons in the core.", "r²SCAN+U can choose the wrong magnetic order, or give one to a crystal that really has none.", "Where Cu is beyond divalent, the gap and the moments can be false: r²SCAN with a U gave both to LaCuO₃, whose films are paramagnetic metals (Wang et al., arXiv:2504.07369, 2025)."], "values": {"is_altermagnet_without_4f_moments": false, "largest_spin_moment_within_a_sphere_without_4f_moments_μB": 0.63}, "structure": {"cell": {"a": 12.441, "b": 5.803, "c": 7.352, "beta": 105.78}, "sites": [["Ba", "2a", 0, 0, 0], ["Ba", "4i", 0.1525, 0, 0.5391], ["Er", "4i", 0.3104, 0, 0.1255], ["Cu", "4i", 0.4094, 0, 0.7979], ["Pt", "2d", 0, 0.5, 0.5], ["O", "4i", 0.3329, 0, 0.4505], ["O", "8j", 0.0189, 0.2806, 0.7208], ["O", "8j", 0.1841, 0.271, 0.1261]], "relaxed_in": "r²SCAN+U (U = 3 eV on Cu)", "starting_structure": "a calculated one from the Materials Project"}, "ground_state": {"method": "r²SCAN+U", "program": "our DFT code", "energy_above_hull_meV_per_atom": 0, "magnetic_order_without_4f_moments": "antiferromagnetic"}, "notes_on_the_results": {"notes": ["In the calculated order, spins are opposed in all of the Cu–Cu pairs at 3.20 Å. The real crystal's pattern can be another.", "It isn't an altermagnet, since an inversion takes one spin's atoms to the other's, which makes the two spins' bands the same at every k-point. None of the orders that were searched is one."]}}